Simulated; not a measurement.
{"formula": "Tl2CdGeTe4", "space_group": "I-42m", "property": "refractive index and optical absorption", "method": {"name": "r²SCAN with spin–orbit coupling, by independent particles, with the shift that would give HSE06's gap without the coupling, and without excitons, local fields or phonons", "program": "dft", "known_error": "In our tests it missed 15 measured gaps of compounds of Tl, Pb or Bi by 0.4 eV on average, mostly too low, and eight refractive indices were 4% too high."}, "notes": ["Each transition is smeared by 0.1 eV, which limits how well an onset is placed."], "caution": "The crystal's structure or ground state is in some doubt; see the notes after the results.", "structure": {"cell": {"a": 8.443, "c": 7.102}, "sites": [["Tl", "4c", 0, 0.5, 0], ["Cd", "2a", 0, 0, 0], ["Ge", "2b", 0, 0, 0.5], ["Te", "8i", 0.174, 0.174, 0.2753]], "relaxed_in": "r²SCAN+rVV10", "starting_structure": "a measured one from the Crystallography Open Database"}, "values": {"refractive_index_at_long_wavelengths": 3.55, "electronic_permittivity": 12.6, "refractive_index_at_589_nm": 3.89, "refractive_index_at_589_nm_by_polarisation": {"across c": 3.67, "along c": 4.3}, "birefringence_at_long_wavelengths": 0.093, "birefringence_at_589_nm": 0.63, "abbe_number": null, "onset_of_direct_absorption_at_1_per_μm_eV": 1.07, "onset_above_band_gap_eV": 0.44, "onset_of_direct_absorption_at_10_per_μm_eV": 1.57, "direct_absorption_at_589_nm_per_μm": 22, "efficiency_of_an_ideal_solar_cell_0.5_μm_thick_by_direct_absorption_percent": 15.7}, "ground_state": {"method": "r²SCAN+rVV10", "program": "dft", "energy_above_hull_meV_per_atom": 0, "magnetic_order": "none"}, "notes_on_the_results": {"notes": ["Every transition is moved up by 0.19 eV, which without the coupling would make the least direct gap 0.76 eV, as in HSE06. The coupling narrows r²SCAN's least direct gap by 0.12 eV, to 0.45 eV, which the shift makes 0.65 eV. It narrows r²SCAN's band gap by 0.07 eV, and the same change turns the 0.71 eV in HSE06 into 0.63 eV.", "Direct absorption that is under 1 per μm, but can still matter in a thick piece, begins at the least direct gap of 0.65 eV.", "Some polarisation reaches 1 per μm at 1.06 eV, and at 1.22 eV all of them do, a spread of 0.16 eV. By axis, it is first reached at 1.06 eV across c and 1.22 eV along c.", "Up to 8 eV, the mean ε₂, smoothed, has a peak of 16 at 3.9 eV.", "Light of 589 nm lies above the direct gap, so the index there is the real part of a complex one, which we haven't tested and which can change fast with the wavelength. The mean index doesn't rise from 656 nm to 486, where it is 4.07 and 3.94, so it has no Abbe number.", "Sunlight (AM1.5G) offers 61.2 mA/cm² above the band gap of 0.63 eV, of which a film 500 nm thick on a mirror, with no reflection at its front, absorbs 47.7. With only the radiative loss of a perfect absorber with that gap, a film's efficiency would be 15.7%.", "Without the coupling, by the same functional and shift, absorption would reach 1 per μm at 1.28 eV, which is 0.57 eV above its band gap of 0.71 eV; the spread between polarisations would be 0.30 eV; at 589 nm the absorption would be 20 per μm and the index 4.00; a film's efficiency would be 15.0%.", "The onsets share the error of HSE06's gap. In our tests on 27 semiconductors to which it gave under 1 eV, HSE06 missed the measured gap by 0.2 eV on average.", "The remaining notes are on the crystal's structure and ground state.", "In r²SCAN+rVV10, a gap as narrow as this crystal's is often half the real one, or less."]}, "run_times": {"this_property": ["r²SCAN single point, 2 runs (8 atoms): 12 s (32 k-points) and 21 s (192 k-points) on 4 vCPUs (AMD EPYC).", "r²SCAN single point with band energies, 3 runs (8 atoms, 5×5×5 k-mesh): from 16 s (bands at 14 k-points) to 36 s (bands at 60 k-points) on 4 vCPUs (AMD EPYC), summing to 69 s.", "HSE06 single point with band energies (8 atoms, 4×4×4 k-mesh, bands at 5 k-points): 81 s on 16 vCPUs (AMD EPYC).", "r²SCAN+SOC single point with band energies (8 atoms, 4×4×4 k-mesh, with a search for the band edges over many further k-points): 17 s on 16 vCPUs (AMD EPYC).", "r²SCAN+SOC ground state and band symmetries (8 atoms, 4×4×4 k-mesh): 34 s on 16 vCPUs (AMD EPYC).", "r²SCAN+SOC single point with independent-particle optics (8 atoms, 192 k-points, 5,184-point k-mesh for the optics, 90 empty bands): 71 min on 16 vCPUs (AMD EPYC).", "r²SCAN single point with independent-particle optics (8 atoms, 192 k-points, 5,184-point k-mesh for the optics, 45 empty bands): 3.2 min on 16 vCPUs (AMD EPYC).", "r²SCAN single point with independent-particle optics (8 atoms, 5×5×5 k-mesh, 45 empty bands): 3.1 min on 4 vCPUs (AMD EPYC).", "Together these used 21 vCPU-hours."]}}